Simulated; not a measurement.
{"property": "migration barrier of a dopant or an impurity", "host": "SiC", "host_structure": "3C", "guest": "Mn", "defect": "interstitial Mn", "charge": 2, "unpaired_electrons": 5, "choice_of_charge": "A rough first look in r²SCAN tried the charges +3, +2, +1 and 0. This one was taken as the lowest of those over part of the gap. It needn't be the stable one at a given Fermi level.", "definition": "The highest point of the lowest path that was found on which the guest can travel without end in at least one direction, counted from the defect's lowest form (a form is a relaxed local minimum), at a fixed charge and spin. As for diffusion in equilibrium, the path needn't pass through that form, though a guest that starts there has to get out of it first. The guest may take a host atom's site while that atom stays beside it (within 3.3 Å for the lowest form, unless the path has a lower one, and about 4.7 Å on the way, or 0.3 Å more in the larger cell). It leaves out the energy to form the defect, and any trapping at others.", "method": "Plane-wave PAW DFT in our DFT code, on the host's r²SCAN lattice, with the supercell fixed and all atoms free. Forms were relaxed from many starts and joined by climbing-image elastic bands, in r²SCAN at 420 eV, in 128 sites with one mean-value k-point. The search then went on from its low forms and hops in 250 sites with one mean-value k-point. In all it took 129 relaxations and 74 bands in r²SCAN. r²SCAN's barrier is from single points on the deciding structures, at 520 eV with 2×2×2 k-points. HSE06's adds to each of those the change from r²SCAN to HSE06 in the 128-site cell, where both relaxed the forms and the bands. HSE06 had no search of its own. The number of unpaired electrons was held, and a path on which it changes could be lower. A charged cell has a uniform background, and no correction, which would nearly cancel in a barrier. There is no zero-point, thermal, spin–orbit or added dispersion term.", "known_errors": "Against measured barriers of interstitials, r²SCAN missed 13 in covalent semiconductors, mostly silicon, by 0.11 eV on average (at worst 0.75 too low); 5 of H, Li and He in TiO₂, SnO₂ and In₂O₃ by 0.42 eV on average (at worst 1.15 too low); and 10 loosely measured ones, most in nitrides, by 0.43 eV on average (at worst 1.15 too low). HSE06 did about as well. None was of a halogen or in HfO₂, ZrO₂ or Al₂O₃, and a measured barrier can include trapping or be along a harder direction. The search can miss a lower form or path. A second one, with other random starts and twice the effort, moved 3 of 97 barriers by over 0.1 eV. VASP, on the same structures, came within 0.02 eV of 18 r²SCAN barriers of closed-shell defects in hosts with a gap, on average, and 0.11 at worst.", "migration_barrier_eV": {"r2SCAN": 2.6, "HSE06": 2.53}, "r2SCAN_barrier_is_for_travel": "in all three dimensions", "directions": {"about": "These are r²SCAN's as relaxed, and those by extent count from form A. Directions and planes are in the conventional cell, and stand for their equivalents, which together may span more dimensions than one path does. All but the lowest had a lighter search, and so are upper bounds.", "r2SCAN_barriers_by_extent_of_travel_eV": {"in all three dimensions": 2.59}}, "path": {"about": "Structures and energies here are r²SCAN's as relaxed, before the final single points, and energies count from form A. A letter stands for all of a form's copies by symmetry, and a hop may be taken either way. Up to five of the lowest forms are listed, with those on the path. Other atoms than those named may lie well off their sites.", "forms": {"A": {"r2SCAN_energy_eV": 0.0, "is": "Mn between the sites. Nearest to the guest are 4 C at 1.96 Å and 6 Si at 2.34 Å."}, "B": {"r2SCAN_energy_eV": 2.49, "is": "Mn between the sites. Nearest to the guest are 4 Si at 2.14 to 2.15 Å and 6 C at 2.20 to 2.21 Å."}, "C": {"r2SCAN_energy_eV": 2.63, "is": "Mn on a site of Si, with a displaced Si atom 2.3 Å from it. Nearest to the guest are 2 C at 1.96 Å, 2 C at 2.21 to 2.22 Å and 1 Si at 2.32 Å."}}, "hops": [{"hop": 1, "between": ["A", "B"], "largest_moves": "Mn by 1.9 Å", "r2SCAN_energies_along_it_eV": [0.0, 1.33, 2.59, 2.52, 2.49], "is_the_highest": true}], "a_sequence_of_hops_that_repeats": [1, 1], "at_the_highest_saddle": "Nearest to the guest are 3 C at 1.96 to 1.97 Å and 3 Si at 2.12 Å."}, "other_spins_with_energies_over_this_lowest_form": [{"unpaired_electrons": 3, "lowest_form_eV": {"r2SCAN_in_the_smaller_cell": 0.88}, "top_of_its_path_eV": {"r2SCAN_in_the_smaller_cell": 2.75}}, {"unpaired_electrons": 1, "lowest_form_eV": {"r2SCAN_in_the_smaller_cell": 0.83}, "top_of_its_path_eV": {"r2SCAN_in_the_smaller_cell": 3.24}}], "r2SCAN_as_relaxed_by_sites_in_the_supercell_eV": {"128": 2.68, "250": 2.59, "128, for the larger cell's form and saddle": 2.68}, "structures": {"about": "The cells are the host's r²SCAN ones. The atoms are those within 4.5 Å of the guest, in Å from it, as r²SCAN relaxed them. The saddle needn't lie beside the lowest form.", "space_group": "F-43m (216)", "conventional_cell_ang": [[4.356, 0.0, 0.0], [0.0, 4.356, 0.0], [0.0, 0.0, 4.356]], "supercell_ang": [[0.0, 10.891, 10.891], [10.891, 0.0, 10.891], [10.891, 10.891, 0.0]], "lowest_form": ["Mn 0.00 0.00 0.00", "C -1.13 1.13 1.13", "C -1.13 -1.13 -1.13", "C 1.13 1.13 -1.13", "C 1.13 -1.13 1.13", "Si 2.34 0.00 0.00", "Si 0.00 0.00 -2.34", "Si 0.00 2.34 0.00", "Si 0.00 -2.34 0.00", "Si 0.00 0.00 2.34", "Si -2.34 0.00 0.00", "C 1.11 -1.11 -3.30", "C 3.30 1.11 1.11", "C 1.11 1.11 3.30", "C 1.11 3.30 1.11", "C 1.11 -3.30 -1.11", "C 3.30 -1.11 -1.11", "C -3.30 -1.11 1.11", "C -3.30 1.11 -1.11", "C -1.11 -1.11 3.30", "C -1.11 3.30 -1.11", "C -1.11 -3.30 1.11", "C -1.11 1.11 -3.30", "Si 2.19 2.19 2.19", "Si 2.19 -2.19 -2.19", "Si -2.19 -2.19 2.19", "Si -2.19 2.19 -2.19", "Si -2.21 2.21 2.21", "Si -2.21 -2.21 -2.21", "Si 2.21 2.21 -2.21", "Si 2.21 -2.21 2.21"], "highest_saddle": ["Mn 0.00 0.00 0.00", "C -0.44 0.45 1.86", "C -0.44 -1.86 -0.45", "C 1.86 0.45 -0.45", "Si -1.81 -0.78 0.78", "Si 0.78 -0.77 -1.81", "Si 0.78 1.81 0.77", "Si -1.51 1.51 -1.51", "C -2.63 0.41 -0.41", "C -0.40 0.41 -2.63", "C -0.40 2.63 -0.41", "C 1.75 -1.75 1.75", "Si 0.68 -0.68 2.89", "Si 0.68 -2.89 0.68", "Si 2.90 -0.68 0.68", "Si -1.54 1.54 2.90", "Si -1.54 -2.90 -1.54", "Si 2.90 1.54 -1.54", "C -2.69 -1.85 1.85", "C 1.86 2.69 1.85", "C 1.86 -1.85 -2.69", "Si -3.71 -0.70 -1.52", "Si -3.71 1.52 0.70", "Si -1.52 -0.69 -3.71", "Si -1.52 3.71 0.69", "Si 0.70 3.71 -1.52", "Si 0.70 1.52 -3.71", "C -2.60 2.60 1.77", "C -2.60 -1.77 -2.60", "C 1.77 2.60 -2.60", "C -0.42 -1.77 3.95", "C -0.42 -3.95 1.77", "C 1.77 0.42 3.95", "C 1.77 -3.95 -0.42", "C 3.95 0.42 1.77", "C 3.95 -1.77 -0.42", "Si -1.50 -2.89 2.89", "Si 2.89 -2.89 -1.50", "Si 2.89 1.50 2.89", "C -2.58 2.59 -2.59"]}, "warnings_in_any_run_including_those_set_aside": {"cutoff_below_recommended": "The cutoff of 420 eV is below the recommended 500 eV.", "changed_spin": "The magnetic moment of an atom or the cell changed by 0.6 Bohr magnetons between two SCF runs.", "changed_orbitals": "An atom's p, d or f electrons moved to other orbitals or atoms between two SCF runs.", "neb_end_point": "The last end point has a residual force of 0.0849 eV/Å, so the barrier from this end point is underestimated.", "neb_electronic_states": "The barrier may be based on energies from two different electronic states."}, "run_times": ["a first look at one charge, with several r²SCAN relaxations side by side, in our DFT code (129 atoms): 514 s on 16 vCPUs (AMD EPYC).", "a stretch of the search, which is many r²SCAN relaxations and elastic bands, in our DFT code, 10 runs (129 to 251 atoms): 928 to 9,630 s each on 16 vCPUs (AMD EPYC, Intel Xeon).", "r²SCAN single point, in our DFT code, 10 runs (129 atoms): 23 to 88 s each on 16 vCPUs (AMD EPYC, Intel Xeon).", "r²SCAN single point, at the higher cutoff and on the finer mesh, in our DFT code, 2 runs (251 atoms): 194 to 249 s each on 16 vCPUs (AMD EPYC).", "relaxations in r²SCAN and then in HSE06, in our DFT code (129 atoms): 166 s on 16 vCPUs (AMD EPYC).", "elastic bands in r²SCAN and then in HSE06, with their ends' relaxations, in our DFT code (129 atoms): 666 s on 16 vCPUs (AMD EPYC).", "HSE06 single point, in our DFT code (129 atoms): 107 s on 16 vCPUs (AMD EPYC)."]}